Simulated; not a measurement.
{"formula": "Sc2Si", "space_group": "P4/nmm", "property": "electric field gradients and quadrupole couplings", "method": {"name": "r²SCAN", "program": "dft", "known_error": "In our tests on 74 crystals, 83 quadrupole couplings of various elements lay typically 10% from the measured ones, and within 25% four times in five, though small ones can be far off."}, "notes": ["The gradients are for atoms at rest. Vzz is the tensor's principal value of largest size. A coupling is the size of eQVzz/h, for the isotope's tabulated quadrupole moment Q (Stone, IAEA, INDC(NDS)-0833, 2021). A site's number counts its element's sites in the structure's order."], "caution": "Some of these results are doubtful; see the notes after them.", "values": {"sites": {"Sc1": {"Vzz_1e21_V_per_m2": -3.21, "asymmetry": 0.0, "Vzz_axis": "along c", "isotope": "45Sc", "quadrupole_coupling_size_MHz": 17.1, "highest_NQR_line_MHz": 3.66}, "Sc2": {"Vzz_1e21_V_per_m2": -3.0, "asymmetry": 0.0, "Vzz_axis": "along c (towards a neighbouring Si)", "isotope": "45Sc", "quadrupole_coupling_size_MHz": 15.9, "highest_NQR_line_MHz": 3.41}, "Si": {"Vzz_1e21_V_per_m2": -0.43, "asymmetry": 0.0}}}, "structure": {"origin_choice": 2, "cell": {"a": 4.055, "c": 7.406}, "sites": [["Sc", "2a", 0.75, 0.25, 0], ["Sc", "2c", 0.25, 0.25, 0.3537], ["Si", "2c", 0.25, 0.25, 0.7301]], "relaxed_in": "r²SCAN", "starting_structure": "a calculated one from the Alexandria database"}, "ground_state": {"method": "r²SCAN", "program": "dft", "energy_above_hull_meV_per_atom": 67, "magnetic_order": "none"}, "notes_on_the_results": {"notes": ["At Si, a coarser mesh of k-points may change the gradient by up to a quarter, or by 0.04 × 10²¹ V/m² where it is small."]}, "run_times": {"this_property": ["r²SCAN single point with electric field gradients (6 atoms, 3,136 k-points): 8 s on 16 vCPUs (AMD EPYC).", "r²SCAN single point with electric field gradients (6 atoms, 1,452 k-points): 14 s on 4 vCPUs (AMD EPYC).", "Together these used 3.1 vCPU-minutes."]}}